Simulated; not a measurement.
{"formula": "AgSnTeSe", "space_group": "R-3m", "property": "relaxed structure and formation energy", "method": {"name": "r²SCAN+rVV10", "program": "dft", "known_error": "On layered crystals in our tests, it missed measured formation enthalpies by 0.08 eV per atom and volumes by 1.9% on average. Its competing phases and elements may have used any of our builds. Put on one zero, their energies agreed within 0.13 meV per atom in nine of ten, but about one magnetic run in fifty ended in another state."}, "notes": ["A learned potential took the relaxation's first steps, and DFT finished it. No distortion of lower symmetry was looked for, except any that an order of spins or orbitals brings, so the crystal may be unstable against one.", "The values with spin–orbit coupling rest on a further run, with no atom moved. All the others leave it out.", "The hull is built from a list of measured and predicted phases of these elements, in the same method. Most of those were relaxed by a learned potential and then loosely by DFT, which in a few left the potential's cell as it was.", "In our tests the cohesive energies of 22 transition metals missed by 0.4 eV per atom on average, and a compound carries its elements' errors in proportion.", "The states at the Fermi level are averaged over about 0.1 eV.", "Our list of phases has no other structure of this formula, so none was compared."], "structure": {"cell": {"a": 4.184, "c": 42.382}, "sites": [["Ag", "6c", 0, 0, 0.1846], ["Sn", "6c", 0, 0, 0.4093], ["Te", "6c", 0, 0, 0.2964], ["Se", "6c", 0, 0, 0.1195]], "relaxed_in": "r²SCAN+rVV10", "before_relaxation": {"source": "a calculated one from the Alexandria database", "space_group": "R-3m", "cell": {"a": 4.257, "c": 42.428}, "sites": [["Ag", "6c", 0, 0, 0.1853], ["Sn", "6c", 0, 0, 0.4084], ["Te", "6c", 0, 0, 0.2977], ["Se", "6c", 0, 0, 0.1195]]}}, "values": {"formation_energy_eV_per_atom": -0.21, "energy_above_hull_meV_per_atom": 72, "cohesive_energy_eV_per_atom": 3.17, "band_gap_eV": 0.0, "states_at_fermi_level_per_eV_per_atom": 0.29, "unenhanced_sommerfeld_coefficient_mJ_per_K2_per_mol_of_atoms": 0.68, "density_g_per_cm3": 6.72, "volume_Å3_per_atom": 26.77, "magnetic_order": "none", "formation_energy_with_spin_orbit_eV_per_atom": -0.206, "band_gap_with_spin_orbit_eV": 0.0, "states_at_fermi_level_with_spin_orbit_per_eV_per_atom": 0.29, "dimensions_of_bonding": 2, "is_polar": false, "nearest_neighbours_Å": {"Ag–Se": 2.71, "Sn–Te": 2.93}, "neighbours": {"Ag": "4 Se (3 at 2.71 and 1 at 2.76 Å) and 3 Ag at 2.86 Å [AgSe₄ tetrahedron, angles 101 to 117°]", "Sn": "3 Te at 2.93 Å and 3 Se at 3.04 Å", "Te": "3 Sn at 2.93 Å", "Se": "4 Ag (3 at 2.71 and 1 at 2.76 Å) and 3 Sn at 3.04 Å"}, "shortest_distances_of_other_pairs_Å": {"Ag–Sn": 3.92}, "lowest_mixture_of_other_formulas": [{"formula": "AgSnSe2", "space_group": "R-3m", "share_of_atoms": 0.5, "formation_energy_eV_per_atom": -0.357, "structure_is_from": "the Materials Project"}, {"formula": "AgSnTe2", "space_group": "R-3m", "share_of_atoms": 0.5, "formation_energy_eV_per_atom": -0.208, "structure_is_by_analogy": true}], "energy_above_that_mixture_meV_per_atom": 72}, "notes_on_the_results": {"notes": ["Through its 4 Se, Ag shares edges with 3 Ag and 3 Sn, and corners with 6 Ag (Ag–Se–Ag 101°) and 6 Sn. Through its 3 Te and 3 Se, Sn shares edges with 3 Ag and 6 Sn, and corners with 6 Ag.", "The strongest bonds, judged by their lengths, form layers, and the shortest contact between those is Te–Te at 3.95 Å.", "The formation energy is relative to fcc Ag, grey Sn, trigonal Te and trigonal Se.", "No lower state came from starting with parallel spins.", "Its electrons could fill whole bands, but these overlap the next by at least 1.33 eV."]}, "run_times": {"relaxation_and_ground_state": ["The learned potential PET-MAD, first guess at the structure, which DFT may not use (8 atoms): 11 s on 4 vCPUs (AMD EPYC).", "r²SCAN+rVV10 single point, 4 runs (8 atoms): from 6 s (169 k-points, light settings) to 28 s (169 k-points, spin-polarised, light settings) on 4 vCPUs, summing to 70 s.", "r²SCAN+rVV10 relaxation, 2 runs (8 atoms, 7 steps): 12 s (196 k-points) and 15 s (432 k-points) on 16 vCPUs (AMD EPYC).", "r²SCAN+rVV10 single point with band energies (8 atoms, 256 k-points, bands at 111 k-points): 9 s on 16 vCPUs (AMD EPYC).", "r²SCAN+rVV10 single point with density of states (8 atoms, 98 k-points, 784-point k-mesh for the density of states): 10 s on 16 vCPUs (AMD EPYC).", "r²SCAN+rVV10+SOC single point with density of states (8 atoms, 98 k-points, 784-point k-mesh for the density of states): 17 s on 16 vCPUs (AMD EPYC).", "Together these used 22 vCPU-minutes."]}}